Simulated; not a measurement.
{"formula": "Ag9GaS6", "space_group": "P1", "property": "spin–orbit splittings at the band edges", "method": {"name": "r²SCAN with spin–orbit coupling", "program": "dft", "known_error": "In our tests on 11 semiconductors with no atom heavier than tellurium, r²SCAN's split-off energies were typically 5% under the measured ones (in Carrier and Wei, arXiv:cond-mat/0403409), while its gaps are usually too narrow, and its spin splittings have had only one test against measurement (Sakano et al., arXiv:1205.3005)."}, "notes": ["The bands, and so the gap, were made self-consistent with spin–orbit coupling, with no atom moved.", "Coordinates of k are in the reciprocal axes of the conventional cell.", "The remaining notes are on the crystal's structure and ground state.", "r²SCAN puts Cu's and Ag's filled d levels too high, so such a compound's gap is typically 0.6 to 1.1 eV too narrow, and can close."], "caution": "Some of these results are doubtful; see the notes after them.", "structure": {"cell": {"a": 7.569, "b": 7.614, "c": 7.651, "alpha": 89.96, "beta": 60.43, "gamma": 60.32}, "sites": [["Ag", "1a", 0, 0, 0], ["Ag", "1a", 0.0283, 0.1967, 0.6112], ["Ag", "1a", 0.2842, 0.7417, 0.5503], ["Ag", "1a", 0.3285, 0.9634, 0.1316], ["Ag", "1a", 0.4809, 0.5061, 0.0033], ["Ag", "1a", 0.5205, 0.9855, 0.5415], ["Ag", "1a", 0.6091, 0.344, 0.5738], ["Ag", "1a", 0.6783, 0.0521, 0.8531], ["Ag", "1a", 0.9305, 0.6208, 0.5372], ["Ga", "1a", 0.9487, 0.5071, 0.0472], ["S", "1a", 0.1801, 0.3894, 0.6857], ["S", "1a", 0.2066, 0.3651, 0.154], ["S", "1a", 0.4657, 0.7339, 0.7658], ["S", "1a", 0.6931, 0.3978, 0.1918], ["S", "1a", 0.7125, 0.8688, 0.1458], ["S", "1a", 0.9751, 0.9537, 0.4579]], "relaxed_in": "r²SCAN", "starting_structure": "a guess, made by putting other elements into another crystal's structure, and relaxing or resizing it with learned potentials"}, "values": {"r²SCAN_gap_without_the_coupling_eV": 0.38, "r²SCAN_gap_with_the_coupling_eV": 0.36, "valence_top_at": "near k = (0.04, −0.04, 0.08)", "conduction_bottom_at": "Γ", "valence_spin_splitting_meV": 29, "conduction_spin_splitting_meV": 0, "conduction_spin_splitting_coefficient_α_eV_Å": 0.18}, "ground_state": {"method": "r²SCAN", "program": "dft", "energy_above_hull_meV_per_atom": 0, "magnetic_order": "none"}, "notes_on_the_results": {"notes": ["r²SCAN's gap with the coupling, 0.36 eV, is well under HSE06's with spin–orbit coupling, 0.87, which can make the spin splittings many times too large.", "Without the coupling, neither edge is a threefold level that lies clear of the other bands, so no split-off energy is given.", "Spins at the valence edge: the band's two branches lie 29 meV apart. The edge lies 0.081 Å⁻¹ from Γ, where time reversal makes them meet, and 16 meV higher than the band there. The mean of the two branches is higher at the edge too, and without the coupling the edge already lies 0.06 Å⁻¹ from Γ. So it has been moved by something besides the splitting, and no linear coefficient describes it. Close to Γ the band's branches part by 2αk, with α of 0.45 eV Å roughly along [3 −2 0], 0.18 along [2 3 −1], and next to nothing at right angles to both, which doesn't count as the edge's.", "Spins at the conduction edge: the band's two branches lie within 1 meV of each other. Near Γ they part by 2αk, with a linear coefficient α of 0.18 eV Å roughly along [2 −3 0], 0.12 roughly along [3 1 −1], and next to nothing at right angles to both. The spins mix Rashba's pattern with Dresselhaus's. Their component along any one axis makes up at most 70% of their squared length, with each direction of k weighted by its splitting squared. Rashba's pattern makes up 61% of the spins' squared length, with the same weights."]}, "run_times": {"this_property": ["r²SCAN+SOC single point with band energies (16 atoms, 48 k-points, with a search for the band edges over many further k-points): 2.4 min on 16 vCPUs (AMD EPYC)."]}}